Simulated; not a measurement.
{"material": "amorphous HfO₂", "defect": "interstitial H", "method": "These results are calculated by density functional theory, in the hybrid HSE06 unless a key names another functional. The film is modelled by 6 periodic cells, with no surface, which were chosen from 12 for a low energy and a wide gap. First the learned potential PET-MAD-S 1.6 quenched them from the melt at about 70 K/ps, with springs to keep hot anions from pairing. r²SCAN then aged each by keeping whichever of over 100 local disturbances lowered it, and r²SCAN+rVV10 relaxed it to zero stress. Plain r²SCAN then relaxed its atoms once more. Each site is a random hollow of a cell. The film only relaxes about the defect, and isn't melted or annealed with it, so an impurity that was there during growth may be bonded otherwise. The search can move the defect by a bond or more, and to another place at each charge. Our plane-wave PAW DFT code relaxed each charge at fixed volume and spin, first in r²SCAN (500 eV) from distorted starts and from the neighbouring charges' structures, and then in HSE06 (450 eV) from the best of those, at Γ. Spin–orbit coupling and zero-point motion are left out. Charged cells have Kumagai and Oba's correction, and vertical levels that of Gake et al., both in our own code, with the film's dielectric constants from perturbation theory in r²SCAN, at Γ in one to three of its cells.", "known_error": "In our tests, mostly on vacancies, H and main-group guests in oxides and nitrides, a site's thermodynamic level in HSE06 moved by 0.05 eV in VASP at the same structures (root mean square), by 0.2 in a cell four times as large, and by 0.2 with 60% more starts, which moved a mean of six sites by 0.1. Most hardly moved, and a few by 1 eV or more. Those starts moved HSE06's vertical levels by 0.4 eV, and formation energies in both HSE06 and r²SCAN by 0.2, apart from two sites in Si₃N₄. Where we compared them, HSE06's gaps of such cells lay from about 1.5 eV under measured ones (SiO₂ and AlN) to about 1 over (Nb₂O₅), so whether a level near an edge is in a real film's gap isn't settled.", "check_against_measurements": "In HSE06, eleven vertical levels in amorphous oxides were 0.9 eV from measured absorption, photoemission and detrapping energies (root mean square), which misses our bar of 0.6, though an absorption also has the attraction that these leave out. The error in a change was 1.2 eV, against 2.1 for predicting none. HSE06's thermodynamic levels in two silicate glasses failed against redox potentials in melts: under 80% of pairs were in order, and changes were worse than predicting none. A melt compensates each charge and these cells don't, and the errors follow the defect's charge, by about 1 eV for each unit.", "definitions": "A level is the Fermi level at which two relaxed charges are equal in energy, whatever barrier lies between them. A vertical level keeps the atoms of its first charge, and has no attraction between electron and hole. Each method's edges are its own highest filled and lowest empty levels of the same cell with nothing added. They can be tail states, and they and the film's own traps can lie on the miscoordinated atoms that a fast quench leaves. U is the level at which a charge gains an electron less that at which it loses one. It is given only at sites where every carrier is on or beside the defect, so its mean needn't be the difference of the mean levels. A carrier counts as spread if under about half of it lies in a sphere of 15 atoms' volume. So small a cell can't hold a shallow, hydrogen-like state. A state with no unpaired electron is spin-restricted. Each method has its own state of each charge, which is the lowest that it found, except that one with a spread carrier has to be 0.7 eV lower to count, and one with a carrier trapped elsewhere 0.5 eV. Charges that weren't tried can be lower, as the film itself can trap further carriers. A bond is any contact within 0.45 Å of the covalent radii's sum that no third atom bridges at over 80°. Formation energies have the Fermi level at the method's own valence edge, and exchange atoms with H₂ molecules. They leave out what the glass itself gained, where undoing the defect shows a gain. An atom's spin or share is that in its Voronoi cell.", "charges_tried": ["+1", "0", "−1"], "site": "3 of 12", "place_angstrom": [6.88, 8.94, 1.0], "the_host_cells_atoms_by_number_of_bonds_in_r2scan": {"Hf": {"5": 1, "6": 13, "7": 21, "8": 1}, "O": {"2": 1, "3": 49, "4": 21, "5": 1}}, "structure_before_relaxing_made_from_the_r2scan_host": {"lattice_angstrom": [[10.938, -0.028, -0.03], [-0.025, 11.198, -0.152], [-0.032, -0.155, 10.97]], "positions_angstrom": {"Hf1": [6.68, 6.66, 3.52], "Hf2": [5.98, 1.16, 1.39], "Hf3": [10.53, 9.28, 6.73], "Hf4": [8.79, 0.35, 9.76], "Hf5": [5.12, 8.15, 1.07], "Hf6": [5.06, 5.29, 9.14], "Hf7": [2.03, 9.23, 1.51], "Hf8": [10.78, 1.2, 7.3], "Hf9": [0.88, 11.02, 4.26], "Hf10": [2.1, 4.07, 8.31], "Hf11": [7.64, 8.37, 9.2], "Hf12": [6.44, 10.15, 6.79], "Hf13": [2.28, 2.23, 1.56], "Hf14": [10.41, 8.07, 0.11], "Hf15": [1.04, 5.84, 5.53], "Hf16": [5.57, 2.1, 8.78], "Hf17": [10.15, 6.3, 8.27], "Hf18": [4.31, 5.18, 5.21], "Hf19": [4.87, 4.41, 1.29], "Hf20": [6.79, 6.37, 6.71], "Hf21": [10.22, 4.42, 2.96], "Hf22": [9.7, 7.99, 3.35], "Hf23": [2.2, 5.89, 10.92], "Hf24": [1.15, -0.02, 10.28], "Hf25": [4.48, 10.11, 9.85], "Hf26": [7.17, 3.62, 3.73], "Hf27": [3.73, 8.35, 4.34], "Hf28": [1.99, 2.65, 5.27], "Hf29": [8.8, 1.16, 4.87], "Hf30": [8.14, 5.59, 0.51], "Hf31": [3.17, 10.43, 6.83], "Hf32": [6.45, 10.24, 3.34], "Hf33": [9.12, 10.87, 1.59], "Hf34": [5.0, 1.33, 5.14], "Hf35": [8.44, 3.49, 8.12], "Hf36": [10.64, 3.07, 10.77], "O37": [4.13, 3.11, 4.81], "O38": [10.12, 0.3, 3.44], "O39": [2.72, 10.81, 8.86], "O40": [5.93, 8.7, 10.24], "O41": [3.45, 8.84, 10.97], "O42": [2.77, 8.72, 6.07], "O43": [6.44, 3.84, 8.11], "O44": [6.55, 6.6, 8.76], "O45": [6.88, 2.2, 5.1], "O46": [9.47, 10.98, 6.2], "O47": [2.85, 4.48, 1.15], "O48": [9.28, 4.02, 1.08], "O49": [10.67, 6.25, 3.95], "O50": [9.57, 6.83, 1.56], "O51": [7.49, 10.39, 8.51], "O52": [5.23, 0.78, 10.31], "O53": [7.72, 0.53, 11.42], "O54": [2.3, 9.81, 3.5], "O55": [0.19, 7.32, 6.65], "O56": [2.79, 6.46, 4.64], "O57": [10.61, 10.83, 8.56], "O58": [3.47, 7.97, 2.3], "O59": [5.57, 10.28, 1.34], "O60": [8.95, 9.64, -0.3], "O61": [5.37, 0.91, 7.2], "O62": [8.14, 7.46, 4.57], "O63": [7.1, 8.33, 7.02], "O64": [10.7, 9.17, 4.68], "O65": [1.09, 4.36, 10.06], "O66": [9.1, 3.02, 3.86], "O67": [0.47, 6.8, 9.77], "O68": [8.19, 9.33, 2.62], "O69": [4.89, 10.07, 5.2], "O70": [5.29, 7.09, 5.11], "O71": [1.27, 7.32, 1.15], "O72": [0.41, 4.92, 7.39], "O73": [1.51, 1.97, 10.61], "O74": [8.54, 5.43, 7.22], "O75": [4.37, 6.29, 0.14], "O76": [7.69, 0.67, 2.88], "O77": [10.01, 2.09, 9.04], "O78": [4.01, 3.38, 8.98], "O79": [9.32, 4.5, 9.63], "O80": [0.77, 4.07, 4.46], "O81": [5.13, 5.16, 3.13], "O82": [9.46, 8.28, 8.15], "O83": [4.26, 2.41, 1.27], "O84": [7.54, 1.86, 9.11], "O85": [6.68, 6.8, 1.4], "O86": [0.9, 9.48, -0.3], "O87": [7.26, 10.9, 5.1], "O88": [6.61, 5.03, 5.09], "O89": [9.15, 2.34, 6.62], "O90": [2.61, 4.49, 6.27], "O91": [5.66, 8.41, 3.12], "O92": [1.95, 1.58, 3.46], "O93": [3.05, 0.81, 5.67], "O94": [2.23, 11.33, 0.97], "O95": [5.2, 0.71, 3.31], "O96": [0.23, 1.56, 5.35], "O97": [3.02, 5.78, 8.99], "O98": [1.09, 10.68, 6.47], "O99": [4.92, 5.58, 7.08], "O100": [10.31, 0.84, 0.31], "O101": [0.56, 3.38, 1.78], "O102": [10.72, 9.29, 1.93], "O103": [6.3, 4.62, -0.23], "O104": [8.11, 5.24, 2.87], "O105": [4.79, 9.66, 7.92], "O106": [6.48, 3.09, 1.97], "O107": [8.74, 6.89, 10.13], "O108": [1.59, 2.31, 7.4], "H109": [6.88, 8.94, 1.0]}}, "gap_in_hse06_ev": 5.76, "gap_in_r2scan_ev": 4.62, "levels": [{"charges": "+1/0", "above_valence_edge_in_hse06_ev": 5.09, "below_conduction_edge_in_hse06_ev": 0.67, "above_valence_edge_in_r2scan_ev": 4.22, "notes_on_hse06": ["Here a carrier lies mainly on the film's atoms beyond the defect's first neighbours at charge 0, in a trap that the film has anyway or that the defect made."]}, {"charges": "0/−1", "above_valence_edge_in_hse06_ev": 2.7, "below_conduction_edge_in_hse06_ev": 3.06, "above_valence_edge_in_r2scan_ev": 1.83, "notes_on_hse06": ["Here a carrier lies mainly on the film's atoms beyond the defect's first neighbours at charge 0, in a trap that the film has anyway or that the defect made."]}, {"charges": "+1/−1", "above_valence_edge_in_hse06_ev": 3.9, "below_conduction_edge_in_hse06_ev": 1.86, "above_valence_edge_in_r2scan_ev": 3.03}], "vertical_levels": [{"from_charge": "−1", "to_charge": "0", "above_valence_edge_in_hse06_ev": 0.25, "below_conduction_edge_in_hse06_ev": 5.51}], "gained_by_the_glass_itself_in_hse06_ev": 0.12, "gained_by_the_glass_itself_in_r2scan_ev": 0.08, "states_in_hse06": [{"charge": "+1", "unpaired_electrons": 0, "carriers": "on or beside the defect", "lowest_of_the_charges_tried_at_fermi_levels": "below 3.90 eV", "formation_energy_in_hse06_ev": -3.27, "formation_energy_in_r2scan_ev": -2.4, "correction_included_in_hse06_ev": 0.1, "bonds_of_the_added_H": "O at 0.97 Å", "unpaired_electrons_tried_in_either_method": [0], "starts": {"HSE06": 1, "r²SCAN": 33}, "largest_force_ev_per_angstrom": 0.016, "relaxed_positions_of_atoms_that_moved_over_0.15_angstrom": {"Hf5": [5.03, 7.9, 1.01], "Hf6": [4.91, 5.17, 9.09], "Hf16": [5.48, 2.15, 8.88], "Hf17": [10.25, 6.44, 8.15], "Hf19": [4.72, 4.33, 1.3], "Hf20": [6.78, 6.25, 6.81], "Hf21": [10.35, 4.35, 3.03], "Hf23": [1.99, 5.77, 10.93], "Hf30": [8.4, 5.68, 0.65], "Hf35": [8.37, 3.42, 8.25], "O44": [6.45, 6.49, 8.89], "O47": [2.66, 4.36, 1.21], "O48": [10.26, 4.91, 1.07], "O50": [9.32, 7.26, 1.55], "O59": [5.86, 10.3, 1.3], "O65": [0.91, 4.29, 9.93], "O68": [8.27, 9.46, 2.68], "O72": [0.38, 4.99, 7.25], "O74": [8.57, 5.42, 7.49], "O75": [4.22, 6.17, 0.2], "O78": [3.88, 3.32, 8.47], "O79": [8.74, 4.01, 10.21], "O80": [0.93, 4.11, 4.38], "O81": [5.22, 5.02, 3.19], "O83": [4.22, 2.36, 1.52], "O84": [7.46, 1.7, 8.95], "O85": [6.56, 6.47, 1.31], "O88": [6.79, 5.07, 5.11], "O91": [5.76, 8.36, 2.97], "O101": [0.28, 2.88, 1.9], "O103": [5.49, 3.89, -0.52], "O104": [8.25, 5.18, 2.78], "O106": [6.57, 3.18, 1.85], "O107": [8.85, 6.81, 10.05], "H109": [6.54, 10.0, 0.67]}}, {"charge": "0", "unpaired_electrons": 1, "carriers": "some trapped elsewhere in the film", "formation_energy_in_hse06_ev": 1.83, "formation_energy_in_r2scan_ev": 1.82, "bonds_of_the_added_H": "O at 0.97 Å", "atoms_with_most_spin": [{"atom": "Hf12", "spin": 0.32, "from_the_added_atom_angstrom": 5.0, "bonds": "O at 2.03, O at 2.06, O at 2.07, O at 2.08, O at 2.18, O at 2.45 Å"}, {"atom": "Hf32", "spin": 0.29, "from_the_added_atom_angstrom": 2.8, "bonds": "O at 2.03, O at 2.07, O at 2.07, O at 2.12, O at 2.19, O at 2.30, O at 2.42 Å"}], "other_minima": [{"uncorrected_energy_over_this_in_hse06_ev": 0.65, "unpaired_electrons": 1, "carriers": "on or beside the defect"}, {"uncorrected_energy_over_this_in_hse06_ev": 0.78, "unpaired_electrons": 1, "carriers": "on or beside the defect"}], "unpaired_electrons_tried_in_either_method": [1], "starts": {"HSE06": 3, "r²SCAN": 28}, "largest_force_ev_per_angstrom": 0.026, "relaxed_positions_of_atoms_that_moved_over_0.15_angstrom": {"Hf5": [5.06, 7.94, 1.05], "Hf6": [4.89, 5.16, 9.15], "Hf12": [6.42, 9.93, 6.72], "Hf13": [2.2, 2.12, 1.63], "Hf16": [5.46, 2.12, 8.89], "Hf17": [10.27, 6.45, 8.16], "Hf19": [4.71, 4.3, 1.33], "Hf20": [6.81, 6.13, 6.91], "Hf21": [10.37, 4.36, 3.03], "Hf23": [1.99, 5.77, 10.96], "Hf30": [8.41, 5.7, 0.67], "Hf32": [6.58, 10.2, 3.54], "Hf35": [8.37, 3.38, 8.31], "O44": [6.47, 6.42, 8.99], "O45": [6.83, 2.38, 5.07], "O47": [2.65, 4.35, 1.24], "O48": [10.28, 4.93, 1.08], "O50": [9.35, 7.28, 1.53], "O51": [7.47, 10.23, 8.49], "O59": [5.87, 10.24, 1.35], "O61": [5.21, 0.81, 7.31], "O62": [8.28, 7.45, 4.48], "O63": [7.12, 8.08, 7.16], "O65": [0.9, 4.3, 9.94], "O68": [8.3, 9.47, 2.74], "O72": [0.4, 5.01, 7.26], "O74": [8.61, 5.36, 7.55], "O75": [4.23, 6.17, 0.24], "O78": [3.87, 3.32, 8.52], "O79": [8.72, 3.99, 10.26], "O80": [0.94, 4.11, 4.39], "O81": [5.26, 5.03, 3.2], "O83": [4.21, 2.34, 1.54], "O84": [7.44, 1.68, 9.0], "O85": [6.61, 6.55, 1.34], "O87": [7.08, 11.23, 5.26], "O88": [6.79, 5.12, 5.13], "O97": [2.92, 5.71, 9.1], "O101": [0.27, 2.88, 1.9], "O102": [10.79, 9.43, 1.88], "O103": [5.49, 3.88, -0.48], "O104": [8.27, 5.21, 2.77], "O105": [4.77, 9.48, 7.88], "O107": [8.88, 6.79, 10.05], "H109": [6.57, 10.01, 0.72]}}, {"charge": "−1", "unpaired_electrons": 0, "lowest_of_the_charges_tried_at_fermi_levels": "above 3.90 eV", "formation_energy_in_hse06_ev": 4.53, "formation_energy_in_r2scan_ev": 3.65, "correction_included_in_hse06_ev": 0.04, "bonds_of_the_added_H": "Hf at 2.00, Hf at 2.19, Hf at 2.20 Å", "other_minima": [{"uncorrected_energy_over_this_in_hse06_ev": 0.16, "unpaired_electrons": 0}], "unpaired_electrons_tried_in_either_method": [0], "starts": {"HSE06": 2, "r²SCAN": 23}, "largest_force_ev_per_angstrom": 0.034, "relaxed_positions_of_atoms_that_moved_over_0.15_angstrom": {"Hf5": [5.26, 8.06, 0.92], "Hf6": [4.93, 5.2, 9.11], "Hf11": [7.65, 8.25, 9.39], "Hf17": [10.33, 6.47, 8.21], "Hf20": [6.88, 6.19, 6.9], "Hf30": [8.3, 5.79, 0.59], "O37": [4.16, 3.04, 4.98], "O40": [5.82, 8.75, 10.07], "O44": [6.59, 6.39, 9.01], "O48": [10.12, 4.91, 1.09], "O50": [9.31, 7.26, 1.56], "O58": [3.62, 8.02, 2.28], "O63": [6.99, 8.16, 7.12], "O65": [0.92, 4.39, 9.98], "O67": [0.66, 6.94, 9.71], "O68": [8.29, 9.47, 2.76], "O69": [4.95, 9.92, 5.1], "O74": [8.67, 5.39, 7.5], "O78": [3.9, 3.32, 8.47], "O79": [8.72, 4.04, 10.2], "O81": [5.23, 4.86, 3.31], "O83": [4.25, 2.41, 1.5], "O84": [7.49, 1.71, 8.96], "O85": [6.37, 6.11, 1.43], "O88": [6.79, 5.05, 5.18], "O91": [5.95, 8.28, 2.9], "O101": [0.36, 2.99, 1.88], "O103": [5.53, 3.89, -0.54], "O104": [8.25, 5.18, 2.84], "O106": [6.6, 3.11, 1.84], "O107": [9.09, 6.76, 10.0], "H109": [7.32, 7.74, 0.27]}}]}